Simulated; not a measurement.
{"formula": "CoSc7Cl12", "space_group": "R-3", "property": "surface energy and band edges", "of": {"face": "(3 1 -4 2)", "terminations": ["ScCl4 (out of CoSc5Cl12), with Sc at 0.24 Å, CoSc5Cl8 (out of CoSc5Cl12) at 2.62 Å and Sc at 2.86 Å beneath it as cut", "4 Cl (out of CoSc5Cl12), with Sc at 0.24 Å, CoSc4Cl8 (out of CoSc5Cl12) at 2.62 Å and Sc at 2.86 Å beneath it as cut"]}, "method": {"name": "r²SCAN on a slab", "program": "dft"}, "notes": ["The cut isn't flat, but goes round some atoms.", "The cut breaks 7.8 Sc–Cl (2.51 to 2.76 Å) bonds per nm², for the two new faces together.", "The slab's two sides differ, so its energy and stress are their means, and any pair of numbers is in the order of the terminations.", "The slab is bare and stoichiometric. A learned potential (PET-OMat) chose its cut."], "caution": "Some of these results are doubtful; see the notes after them.", "values": {"mean_surface_energy_J_per_m2": null, "ionisation_energy_eV": null, "electron_affinity_eV": null}, "structure": {"cell": {"a": 13.233, "c": 9.245}, "sites": [["Co", "3a", 0, 0, 0], ["Sc", "3b", 0, 0, 0.5], ["Sc", "18f", 0.0433, 0.1657, 0.8555], ["Cl", "18f", 0.0215, 0.5857, 0.6557], ["Cl", "18f", 0.047, 0.17, 0.338]], "relaxed_in": "r²SCAN", "starting_structure": "a calculated one from the Materials Project", "slab": {"atoms": 120, "thickness_A": 15.7, "surface_cell": {"a": 8.24, "b": 21.7, "gamma": 93.5}}}, "ground_state": {"method": "r²SCAN", "program": "dft", "energy_above_hull_meV_per_atom": 0, "magnetic_order": "none"}, "notes_on_the_results": {"notes": ["As cut, the slab seems to have an electric field inside, from a polar cut or from charge that passes between its sides, and it wasn't relaxed. Another termination of this face needn't have one. Such a field tilts a slab's levels, and makes its energy depend on its thickness. So its figures are unreliable, and none is given as a value.", "The remaining notes are on the crystal's structure and ground state.", "In r²SCAN, a gap as narrow as this crystal's is often half the real one, or less."], "on_the_method": {"known_error": "None applies, since it gives no value."}}, "run_times": {"this_property": ["The learned potential PET-OMat, first guess at the structure, which DFT may not use (20 atoms): 15 s on 4 vCPUs (Intel Xeon).", "The learned potential PET-OMat, screening and relaxations of candidate slabs, 4 runs: from 87 s (at most 128 atoms, 1 face) to 7.3 min (at most 128 atoms, 15 faces) on 16 vCPUs (AMD EPYC), summing to 16 min.", "r²SCAN relaxation in a fixed cell, 7 runs (cell with vacuum): from 25 s (40 atoms, 9 k-points, 5 steps) to 4.2 min (120 atoms, 10 k-points, 5 steps) on 16 vCPUs, summing to 12 min.", "r²SCAN single point, 15 runs: from 12 s (40 atoms, 4 k-points, cell with vacuum) to 11 min (120 atoms, 21 k-points, cell with vacuum) on 16 vCPUs (AMD EPYC), summing to 30 min.", "r²SCAN single point with band energies, 3 runs (cell with vacuum): from 69 s (60 atoms, 16 k-points, bands at 17 k-points) to 5.5 min (120 atoms, 21 k-points, bands at 11 k-points) on 16 vCPUs (AMD EPYC), summing to 9.3 min.", "r²SCAN single point with band energies, 2 runs (20 atoms, bands at 1 k-point): 14 s (28 k-points) and 17 s (54 k-points) on 4 vCPUs (AMD EPYC).", "HSE06 single point with band energies, 2 runs (20 atoms, 28 k-points): 49 s (bands at 5 k-points) and 57 s (bands at 7 k-points) on 16 vCPUs (AMD EPYC).", "HSE06 single point (20 atoms, 28 k-points): 2.4 min on 16 vCPUs (AMD EPYC).", "HSE06 single point, 3 runs (cell with vacuum): from 58 s (40 atoms, 4 k-points) to 5.6 min (80 atoms, 3 k-points) on 16 vCPUs (AMD EPYC), summing to 9.6 min.", "Together these used 22 vCPU-hours.", "These runs were for 4 cuts of its faces together."]}}